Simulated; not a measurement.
{"formula": "CaZnO2", "space_group": "Pnma", "property": "quasiparticle band gap", "method": {"name": "G₀W₀ from r²SCAN with the DFT code's correction for the incomplete basis and the self-energy's off-diagonal terms, without phonons or spin–orbit coupling, but for the values that name the coupling", "program": "The DFT code, with the basis correction and the off-diagonal terms from", "known_error": "In our tests on 8 compounds of Zn, G₀W₀ from r²SCAN with the basis correction and the self-energy's diagonal alone missed 4 measured band gaps by 0.3 eV on average (by 11% in the median) and by 0.6 at worst, and was too wide in 3 and too narrow in 1. It lay from 0.13 eV below to 1.20 eV above the 4 measured optical gaps, which excitons can lower, and differed from them by 18% in the median. Spin–orbit coupling was included in those tests. This record also has the off-diagonal terms, which usually narrow the gaps of Zn's oxides. With them and with spin–orbit coupling, in 3 compounds of Zn, G₀W₀ from r²SCAN missed 3 measured band gaps by 0.2 eV on average (by 9% in the median) and by 0.3 at worst, and was too wide in 2 and too narrow in 1."}, "notes": ["For the gap with spin–orbit coupling, each band edge is moved as the coupling moves it in r²SCAN.", "Excitons absorb light below this gap: by some tens of meV in a covalent semiconductor, by up to several tenths of an eV in an oxide, and by 1 to 4 eV where molecular ions or separate groups, such as NO₂⁻ or VO₄³⁻, hold them.", "Coordinates of k are in the reciprocal axes of the conventional cell."], "structure": {"cell": {"a": 5.58, "b": 3.183, "c": 10.709}, "sites": [["Ca", "4c", 0.1255, 0.25, 0.1417], ["Zn", "4c", 0.3705, 0.25, 0.8887], ["O", "4c", 0.1081, 0.25, 0.7446], ["O", "4c", 0.2471, 0.25, 0.4803]], "relaxed_in": "r²SCAN", "starting_structure": "a calculated one from the Alexandria database"}, "values": {"band_gap_eV": 4.47, "gap_type": "indirect, but nearly direct", "valence_top_at": "near k = (0, 0.25, 0)", "conduction_bottom_at": "Γ", "least_direct_gap_eV": 4.49, "least_direct_gap_at": "Γ", "numerical_error_eV": 0.25, "quasiparticle_weight_at_valence_top": 0.77, "quasiparticle_weight_at_conduction_bottom": 0.83, "gap_between_the_same_states_in_r²SCAN_eV": 2.69, "gap_between_the_same_states_with_bare_exchange_eV": 12.2, "band_gap_with_spin_orbit_eV": 4.47, "least_direct_gap_with_spin_orbit_eV": 4.49}, "ground_state": {"method": "r²SCAN", "program": "dft", "energy_above_hull_meV_per_atom": 34, "band_gap_eV": 2.69, "magnetic_order": "none"}, "notes_on_the_results": {"notes": ["Other k-points, in another valley or along a flat band, lie so near an edge in energy that whether the gap is direct is too close to tell. Taken at face value, the valence band is about as high at a point near k = (0, 0.4, 0) as at a point near k = (0, 0.25, 0).", "On 30 k-points, with the screening and the empty bands cut off at 100 eV, G₀W₀'s gap is an unconverged 4.05 eV between the two states that form the edges with the basis correction, but before the bands mix. Extrapolating the mesh, from 18 and 30 points, changes that by 0.00 eV. The DFT code's own correction for the incomplete basis, taken from two further runs on that finer mesh, one without it and one with it and with the program's own choice of bands and screening cutoff, changes it by +0.51 eV. The self-energy's off-diagonal terms, which let the bands mix, are from one more run on that mesh, and change the gap by −0.08 eV. An edge lies between the mesh's points, where the correction is interpolated. The numerical error is about ±0.25 eV, mostly from the basis. The basis's share of that error isn't measured for this crystal, but is taken as 40% of the correction, and at least 0.25 eV. That of the mixing isn't estimated, and is left out.", "Where r²SCAN mixes Zn's filled 3d levels into the valence top, the off-diagonal terms can undo part of that and raise the top, though no second code has checked by how much.", "The weights Z, the gaps between the same states and any remark on the bands' order are for the states before they mix.", "The compact d levels of Zn converge very slowly with the basis in GW, so where they form a band edge, the gap rests on the DFT code's correction for that basis, and may be off by a few tenths of an eV. Its accuracy isn't established for Zn, where the error may be larger.", "Spin–orbit coupling changes r²SCAN's gap by under 0.02 eV.", "The quasiparticle equation is linearised, but for the off-diagonal terms' effect, which is the difference between its roots with and without them. The weights Z are from the runs without the basis correction.", "The DFT code gives the quasiparticle levels and their correction for the basis, and our own scripts extrapolate them in k-points and interpolate them onto a denser mesh of k-points."]}, "run_times": {"this_property": ["G₀W₀@r²SCAN quasiparticle energies with their ground state, 2 runs (16 atoms, 500 bands, 100 eV screening cutoff): 35 s (18 k-points) and 58 s (30 k-points) on 4 vCPUs (Intel Xeon).", "r²SCAN single point with band energies, 2 runs (16 atoms, 60 k-points): 10 s (bands at 1 k-point) and 13 s (bands at 14 k-points) on 4 vCPUs.", "G₀W₀@r²SCAN quasiparticle energies without the basis correction, with their ground state (16 atoms, 30 k-points, 500 bands, 100 eV screening cutoff): 79 s on 4 vCPUs (Intel Xeon).", "G₀W₀@r²SCAN quasiparticle energies with the basis correction, with their ground state (16 atoms, 30 k-points, 337 bands, 101 eV screening cutoff): 83 s on 4 vCPUs (Intel Xeon).", "G₀W₀@r²SCAN quasiparticle energies with the basis correction and off-diagonal terms, with their ground state (16 atoms, 30 k-points, 337 bands, 101 eV screening cutoff): 2.0 min on 4 vCPUs (Intel Xeon).", "r²SCAN+SOC single point with band energies (16 atoms, 60 k-points, with a search for the band edges over many further k-points): 21 s on 16 vCPUs (Intel Xeon).", "Together these used 32 vCPU-minutes."]}}